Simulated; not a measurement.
{"what": "the O 1s, In 3d and Ga 2p XPS lines at a defect", "defect": "a vacancy of O", "passivant": "2 H", "place": "6.3 Å into the amorphous InGa₃Zn₂O₈ from interface 1, amorphous InGa₃Zn₂O₈ under amorphous HfO₂", "stack": "amorphous HfO₂ on amorphous InGa₃Zn₂O₈", "series": ["XPS lines: the passivants of one O vacancy (at O65, a vacancy of O) in a stack of amorphous HfO₂ on amorphous InGa₃Zn₂O₈, by the passivant", "XPS lines: 2 H, at the vacancy that O65 leaves in a stack of amorphous HfO₂ on amorphous InGa₃Zn₂O₈, and in stacks made from the same glass, by the channel's share of In among In and Ga"], "model": "The clean cell has 260 atoms and is 11.0 × 11.0 Å in the plane. It repeats 14 Å of amorphous InGa₃Zn₂O₈ and 12 Å of amorphous HfO₂, with no vacuum. The periodic stack has 14 Å of amorphous InGa₃Zn₂O₈ and 12 Å of amorphous HfO₂, with two abrupt interfaces and no hydrogen. Both glasses were melted and quenched together, with walls to keep their cations from mixing, on the learned potential NEP89, and then annealed on the learned potential PET-MAD, while a restraint kept the layers from polarising along the normal. This one was chosen from 8 that r²SCAN relaxed, by their energies, gaps, built-in fields and odd coordinations. It was quenched as InGaZnO₄, and Ga then replaced half of the In, evenly in depth and on the sites with fewer neighbours. r²SCAN aged it by keeping whichever of 601 local disturbances lowered it, and relaxed its atoms and its period at a fixed area. The glass rearranged on that replacement, with atoms moving by up to 2.3 Å, so a site may have other neighbours than in the InGaZnO₄ stack. It is one model of many possible local structures.", "method": "XPS binding energies by ΔSCF in VASP 6.6.1, with plane waves to 420 eV and PAW potentials, in the screened hybrid HSE06, the meta-GGA r²SCAN and the GGA PBEsol, each self-consistent. A binding energy is the total energy with one core electron taken from one atom, less the ground state's, with the atoms held. The valence electrons relax about the hole. The hole is spherical and has no spin, and the other core electrons are frozen, so there are no multiplets, spin–orbit splittings, satellites or widths. The structures were relaxed beforehand in our DFT code's HSE06. The runs have the one k-point (¼, ¼, ¼). The electron leaves the cell, and the hole's periodic images are removed by this study's own solution of Komsa and Pasquarello's model, with the layers' calculated optical permittivities. That leaves a lone hole at its nearest interface, with the thick layer on each side going on for ever, and with any layer of under 8.5 Å between them as it is. No layer has free carriers. The defect has the lowest form that a search found near its site, from starts that were built by rule or proposed by learned potentials. It's named as it was built, and its bonds show what it became. Only a few of the added and near atoms have a hole. Most near ones were picked for a bond to an added atom or for the largest change of their potential in our DFT code, so they aren't typical. Each charge has the spin that a search for lower electronic states found in our DFT code, and keeps it with the hole. Of the charges that stayed at the defect, those given are up to three that HSE06 has lowest as the Fermi level crosses the upper half of the gap of amorphous InGa₃Zn₂O₈, with the one at its top, and the neutral one of a bare O vacancy. None under −4 was tried, and those over +4 only for some impurities and added protons. The defect's own images are removed by that model too, with static permittivities, and its cell is lined up with the clean stack at the far atoms. The PAW files are Ga_d, H, Hf_sv_GW, In_d, O and Zn. VASP's warning from BRMIX comes once, as a charged cell's run starts from neutral atoms' densities, and is harmless there. Where mixing didn't settle, a run went on by direct minimisation, and any error from FEXCP is that first try's.", "known_errors": "Against measurements, this study's HSE06 values (r²SCAN's at metals) were off on average by 0.32 eV (28.4%) in 55 shifts of atoms at interfaces or defects (with the right sign in 50 of the 51 of 0.3 eV or more), 0.33 eV (12.1%) in 16 shifts between layers (with the right sign in 16 of the 16 of 0.3 eV or more) and 0.42 eV (42% of a typical shift of 1 eV) in 38 lines counted from another element's or from a metal's Fermi level. Our marks are 25% with nine right signs in ten for each of the first two groups, and 0.5 eV for the third. By those, the first misses. Without GeO₂'s values, whose miss led us to change Ge's PAW file, the first group was 0.29 eV (26.6%) off, and the first misses. 49 more measured values have no calculated one. A measured peak's assignment to a bonding is itself often inferred, and some were measured on another shell, as Ga's and Ge's 3d. Of the shifts in the first two groups, O's 12 were 0.50 eV (32.1%) off; In's 2 were 0.20 eV (41%) off, too small; Ga's 6 were 0.39 eV (55%) off, too small. As a test of the frozen core, HSE06's shifts between gas molecules were set against all-electron ΔSCF in PySCF: O 1s was, on average over 15 shifts, 0.02 eV (1%) off; In 3d was, in one shift, within 0.01 eV (1%); Ga 2p was, on average over 2 shifts, 0.08 eV (5%) too large. In r²SCAN, a cell of twice the area moved six shifts in three clean stacks by up to 0.04 eV (4% of a shift of 1 eV), and a 4 × 4 mesh of k-points by up to 0.01. A shift between two layers includes this model's interface dipole. Its error can only be judged from the band offsets, which have the functional's own error too. Over this study's defects the size checks average 0.02, 0.03 and 0.07 eV at charges 0, ±1 and ±2 (about 9, 3 and 6% of the initial-state changes), though far-reaching forms have none. At ±3 and ±4, where few have one, the correction for the defect's images averages 0.4 eV (25%). No higher charge has one, so those are the least sure. ", "notes": ["With the defect in charge +4, the passivant has left the vacancy's neighbours, and bonds only to O121 and O116; a neighbouring O has moved into the vacant site; O121 lies 2.5 Å from its own site in the clean stack; Ga17 lies 1.5 Å from its own site in the clean stack; O121 has moved onto the site of O65; 19 bonds beyond the defect's own atoms have formed or broken, so the changes include a rearrangement of the stack.", "With the defect in charge +2, the passivant has left the vacancy's neighbours, and bonds only to O234 and O118; O121 lies 1.3 Å from its own site in the clean stack; 8 bonds beyond the defect's own atoms have formed or broken, so the changes include a rearrangement of the stack."], "conventions": "A shift is positive where the binding energy is higher, and counts from a layer's mean line in the clean stack: O 1s, In 3d and Ga 2p from that of the amorphous InGa₃Zn₂O₈ and O 1s from that of the amorphous HfO₂. A mean line is that of the layer's regular inner atoms, with their mean initial state and the mean screening of up to three of them. A shift's initial-state part is that of the core's Kohn–Sham level in the ground state, and its final-state part is the rest, which comes from how the hole is screened. Where both layers have an element, each atom's shift counts from the layer in which it lies. No shift between the two layers is given, since this model's interface dipole is probably far from a real stack's. Each binding energy is calculated as a difference from the same line in a gas, and put on an absolute scale by the measured O 1s at 539.9 eV in H₂O (as given in Huang, J. Chem. Theory Comput., 20, 7990, 2024). A shift uses no measured value. The valence edge of amorphous InGa₃Zn₂O₈ is its bulk's, at the layer's middle in the clean stack, in each functional's own bands, and a crystal's includes spin–orbit coupling. Its distance from this cell's last filled level is our DFT code's, with r²SCAN's for PBEsol. A measurement from the Fermi level is higher by that level's height over the edge. An IAO charge is an atom's charge in our DFT code's intrinsic atomic orbitals, in HSE06, without the hole. Atoms keep their numbers in the clean stack. A depth counts from the plane that divides two layers, which an interface's own atoms can lie on either side of. Interface 1 is amorphous InGa₃Zn₂O₈ under amorphous HfO₂. Interface 2 is amorphous InGa₃Zn₂O₈ over amorphous HfO₂. Added atoms follow the last. A change is an atom's binding energy with the defect, less its own in the clean stack. Places in Å count from the defect's centre, with z across the layers.", "mean_lines_of_the_clean_stack": [{"line": "In 3d", "layer": "amorphous InGa₃Zn₂O₈", "inner_atoms": 5, "of_which_a_hole_counts_in_the_mean": 3, "shift_eV": "the zero", "In 3d binding energy from the valence edge of amorphous InGa₃Zn₂O₈, less that of gaseous InCl₃ from the vacuum, eV": {"HSE06": -11.18, "r²SCAN": -10.41, "PBEsol": -10.19}, "standard_deviation_of_their_initial_state_shifts_in_PBEsol_eV": 0.11, "slope_of_the_layer's_initial_state_shifts_along_z_in_PBEsol_eV_per_nm": 0.4, "part of the line that is screening by the other layers, in the continuum model, eV": -0.01}, {"line": "Ga 2p", "layer": "amorphous InGa₃Zn₂O₈", "inner_atoms": 17, "of_which_a_hole_counts_in_the_mean": 3, "shift_eV": "the zero", "Ga 2p binding energy from the valence edge of amorphous InGa₃Zn₂O₈, less that of gaseous GaCl₃ from the vacuum, eV": {"HSE06": -11.01, "r²SCAN": -10.26, "PBEsol": -10.03}, "standard_deviation_of_their_initial_state_shifts_in_PBEsol_eV": 0.29, "slope_of_the_layer's_initial_state_shifts_along_z_in_PBEsol_eV_per_nm": 0.4, "part of the line that is screening by the other layers, in the continuum model, eV": -0.01}, {"line": "O 1s", "layer": "amorphous InGa₃Zn₂O₈", "inner_atoms": 45, "of_which_a_hole_counts_in_the_mean": 3, "shift_eV": "the zero", "O 1s binding energy from the valence edge of amorphous InGa₃Zn₂O₈, eV": {"HSE06": 528.02, "r²SCAN": 528.84, "PBEsol": 529.15}, "standard_deviation_of_their_initial_state_shifts_in_PBEsol_eV": 0.37, "slope_of_the_layer's_initial_state_shifts_along_z_in_PBEsol_eV_per_nm": 0.4, "part of the line that is screening by the other layers, in the continuum model, eV": -0.01}, {"line": "O 1s", "layer": "amorphous HfO₂", "inner_atoms": 43, "of_which_a_hole_counts_in_the_mean": 3, "shift_eV": "the zero", "standard_deviation_of_their_initial_state_shifts_in_PBEsol_eV": 0.21, "slope_of_the_layer's_initial_state_shifts_along_z_in_PBEsol_eV_per_nm": 0.06, "part of the line that is screening by the other layers, in the continuum model, eV": 0.01}], "the_same_atoms_in_the_clean_stack": [{"atom": "O121", "place": "5.0 Å into the amorphous InGa₃Zn₂O₈ from interface 1", "bonds_angstrom": {"Ga17": 1.822, "Ga29": 1.952, "Zn59": 2.243}, "bond_angles_degrees": [98, 124, 126], "iao_charge": -0.87, "O 1s shift, eV": {"HSE06": -0.26, "r²SCAN": -0.27, "PBEsol": -0.25}, "parts_of_PBEsol's_shift_eV": {"initial_state": -0.24, "final_state": -0.01}}, {"atom": "O234", "place": "3.5 Å into the amorphous InGa₃Zn₂O₈ from interface 2", "bonds_angstrom": {"Ga35": 1.844, "Ga6": 1.92, "Zn54": 1.987}, "bond_angles_degrees": [94, 125, 130], "iao_charge": -0.96, "O 1s shift, eV": {"HSE06": -0.69, "r²SCAN": -0.65, "PBEsol": -0.62}, "parts_of_PBEsol's_shift_eV": {"initial_state": -0.68, "final_state": 0.06}}, {"atom": "In25", "place": "6.0 Å into the amorphous InGa₃Zn₂O₈ from interface 2", "bonds_angstrom": {"O245": 2.055, "O66": 2.083, "O240": 2.127, "O65": 2.16, "O116": 2.36}, "iao_charge": 1.24, "In 3d shift, eV": {"HSE06": 0.22, "r²SCAN": 0.21, "PBEsol": 0.19}, "parts_of_PBEsol's_shift_eV": {"initial_state": 0.21, "final_state": -0.02}}, {"atom": "Ga17", "place": "6.5 Å into the amorphous InGa₃Zn₂O₈ from interface 1", "bonds_angstrom": {"O236": 1.816, "O121": 1.822, "O65": 1.845, "O122": 1.86}, "iao_charge": 1.08, "Ga 2p shift, eV": {"HSE06": 0.0, "r²SCAN": 0.01, "PBEsol": 0.02}, "parts_of_PBEsol's_shift_eV": {"initial_state": 0.03, "final_state": -0.01}}], "with_the_defect": [{"charge": "+4", "net_spin_moment_mu_B": 0, "Fermi levels at which our DFT code's HSE06 has it lowest of the charges that stayed at the defect, in eV over the valence edge of amorphous InGa₃Zn₂O₈ where that layer comes nearest, in a gap of 2.86 eV": [0.0, 2.33], "place": "6.2 Å into the amorphous InGa₃Zn₂O₈ from interface 1", "new_bonds_angstrom": {"Ga9–O218": 1.92, "Ga17–O234": 1.95, "Ga17–O245": 2.05, "In25–O69": 2.05, "In32–O233": 2.26, "Ga36–O102": 2.1, "Zn54–O96": 1.99, "Zn58–O90": 2.02, "O73–Hf164": 2.48, "O116–H262": 0.98, "O121–H261": 0.97, "Hf171–O255": 2.45, "Hf173–O201": 2.3, "Hf178–O242": 2.14}, "broken_bonds_angstrom": {"Ga2–O195": 2.77, "Ga15–O218": 2.46, "In23–O90": 2.91, "In23–O212": 2.7, "In25–O116": 3.51, "Ga29–O121": 4.69, "In32–O75": 2.9, "Zn54–O234": 2.91, "Zn58–O82": 2.92, "Hf164–O201": 3.37, "Hf166–O221": 3.2, "Hf172–O242": 3.28}, "atoms_with_a_hole": [{"atom": "O121", "which": "bonded to the added H", "place": "6.2 Å into the amorphous InGa₃Zn₂O₈ from interface 1", "bonds_angstrom": {"H261": 0.971, "Ga17": 1.876}, "bond_angles_degrees": [107], "iao_charge": -0.85, "O 1s shift, eV": {"HSE06": 1.26, "r²SCAN": 1.21, "PBEsol": 1.01}, "parts_of_PBEsol's_shift_eV": {"initial_state": 0.48, "final_state": 0.53}, "change_eV": {"HSE06": 1.52, "r²SCAN": 1.48, "PBEsol": 1.26}, "parts_of_PBEsol's_change_eV": {"initial_state": 0.73, "final_state": 0.53}}, {"atom": "O234", "which": "3.7 Å from the defect's centre", "place": "4.0 Å into the amorphous InGa₃Zn₂O₈ from interface 2", "bonds_angstrom": {"Ga35": 1.929, "Ga17": 1.948, "Ga6": 2.036}, "bond_angles_degrees": [112, 115, 133], "iao_charge": -0.79, "O 1s shift, eV": {"HSE06": 0.32, "r²SCAN": 0.3, "PBEsol": 0.25}, "parts_of_PBEsol's_shift_eV": {"initial_state": 0.37, "final_state": -0.12}, "change_eV": {"HSE06": 1.01, "r²SCAN": 0.95, "PBEsol": 0.87}, "parts_of_PBEsol's_change_eV": {"initial_state": 1.05, "final_state": -0.18}}, {"atom": "In25", "which": "3.0 Å from the defect's centre", "place": "5.4 Å into the amorphous InGa₃Zn₂O₈ from interface 2", "bonds_angstrom": {"O69": 2.048, "O240": 2.055, "O66": 2.062, "O245": 2.071}, "iao_charge": 1.23, "In 3d shift, eV": {"HSE06": 1.05, "r²SCAN": 0.99, "PBEsol": 0.9}, "parts_of_PBEsol's_shift_eV": {"initial_state": 0.96, "final_state": -0.06}, "change_eV": {"HSE06": 0.83, "r²SCAN": 0.78, "PBEsol": 0.71}, "parts_of_PBEsol's_change_eV": {"initial_state": 0.75, "final_state": -0.04}}, {"atom": "Ga17", "which": "2.5 Å from the defect's centre", "place": "5.7 Å into the amorphous InGa₃Zn₂O₈ from interface 2", "bonds_angstrom": {"O236": 1.838, "O121": 1.876, "O234": 1.948, "O245": 2.046, "O122": 2.08}, "iao_charge": 1.08, "Ga 2p shift, eV": {"HSE06": 0.62, "r²SCAN": 0.56, "PBEsol": 0.48}, "parts_of_PBEsol's_shift_eV": {"initial_state": 0.48, "final_state": 0.0}, "change_eV": {"HSE06": 0.62, "r²SCAN": 0.56, "PBEsol": 0.46}, "parts_of_PBEsol's_change_eV": {"initial_state": 0.46, "final_state": 0.0}}], "near_atoms_angstrom": {"O121": [1.34, 0.2, 0.07], "H261": [1.38, -0.6, 0.61], "H262": [-2.0, 0.61, -0.6], "O118": [-0.64, -1.64, -1.67], "Ga17": [1.85, -0.29, -1.67], "Ga9": [-0.47, -1.15, 2.3], "O66": [-1.36, 2.24, -0.22], "Zn48": [-0.46, 2.3, 1.43], "O83": [-2.19, -1.22, 1.41], "O116": [-2.8, 0.07, -0.75], "Zn56": [-2.15, -1.96, -0.49], "O250": [1.22, -1.85, 2.01], "In25": [-0.34, 2.23, -2.01], "O245": [1.64, 1.67, -2.21], "O122": [2.24, -2.28, -1.19], "Zn59": [2.78, 1.45, 1.49], "O240": [-1.12, 0.82, -3.28], "O234": [1.24, -0.86, -3.43], "Ga30": [-3.65, 0.36, 0.97], "In37": [-3.19, 0.68, -2.95], "Ga4": [-2.97, 3.21, -0.53], "O115": [-4.31, 2.12, 0.21]}, "PBEsol's initial-state changes of the near atoms' lines, with no hole, eV": {"O121 1s": 0.73, "O118 1s": 0.64, "Ga17 2p": 0.46, "Ga9 2p": 0.98, "O66 1s": 1.02, "Zn48 2p": 0.48, "O83 1s": 0.63, "O116 1s": 1.29, "Zn56 2p": 0.57, "O250 1s": 0.74, "In25 3d": 0.75, "O245 1s": 1.7, "O122 1s": 0.09, "Zn59 2p": 0.63, "O240 1s": 0.68, "Ga30 2p": 0.63, "In37 3d": 0.53, "Ga4 2p": 0.74, "O115 1s": 0.52}}, {"charge": "+2", "net_spin_moment_mu_B": 0, "Fermi levels at which our DFT code's HSE06 has it lowest of the charges that stayed at the defect, in eV over the valence edge of amorphous InGa₃Zn₂O₈ where that layer comes nearest, in a gap of 2.86 eV": [2.34, 2.86], "place": "5.9 Å into the amorphous InGa₃Zn₂O₈ from interface 2", "new_bonds_angstrom": {"Ga9–Ga17": 2.44, "Ga9–O104": 2.0, "In25–O69": 2.1, "Ga30–O83": 1.96, "Ga36–O102": 2.16, "Zn47–O121": 1.92, "Zn54–O96": 2.06, "O118–H262": 0.96, "O234–H261": 0.97}, "broken_bonds_angstrom": {"Ga9–O83": 3.27, "In25–O116": 3.36, "Ga40–O123": 2.72, "Zn47–O122": 2.9, "Zn54–O234": 2.92, "Zn59–O121": 3.94}, "atoms_with_a_hole": [{"atom": "O121", "which": "3.8 Å from the defect's centre", "place": "5.7 Å into the amorphous InGa₃Zn₂O₈ from interface 1", "bonds_angstrom": {"Ga17": 1.814, "Ga29": 1.887, "Zn47": 1.919}, "bond_angles_degrees": [97, 116, 144], "iao_charge": -0.94, "O 1s shift, eV": {"HSE06": -0.49, "r²SCAN": -0.46, "PBEsol": -0.44}, "parts_of_PBEsol's_shift_eV": {"initial_state": -0.58, "final_state": 0.14}, "change_eV": {"HSE06": -0.22, "r²SCAN": -0.19, "PBEsol": -0.19}, "parts_of_PBEsol's_change_eV": {"initial_state": -0.33, "final_state": 0.14}}, {"atom": "O234", "which": "bonded to the added H", "place": "3.5 Å into the amorphous InGa₃Zn₂O₈ from interface 2", "bonds_angstrom": {"H261": 0.974, "Ga35": 1.907, "Ga6": 1.98}, "bond_angles_degrees": [107, 108, 132], "iao_charge": -0.74, "O 1s shift, eV": {"HSE06": 1.57, "r²SCAN": 1.54, "PBEsol": 1.36}, "parts_of_PBEsol's_shift_eV": {"initial_state": 0.62, "final_state": 0.74}, "change_eV": {"HSE06": 2.26, "r²SCAN": 2.19, "PBEsol": 1.98}, "parts_of_PBEsol's_change_eV": {"initial_state": 1.3, "final_state": 0.68}}, {"atom": "In25", "which": "3.0 Å from the defect's centre", "place": "5.4 Å into the amorphous InGa₃Zn₂O₈ from interface 2", "bonds_angstrom": {"O245": 2.019, "O66": 2.04, "O240": 2.087, "O69": 2.1}, "iao_charge": 1.23, "In 3d shift, eV": {"HSE06": 0.53, "r²SCAN": 0.48, "PBEsol": 0.45}, "parts_of_PBEsol's_shift_eV": {"initial_state": 0.53, "final_state": -0.08}, "change_eV": {"HSE06": 0.31, "r²SCAN": 0.28, "PBEsol": 0.26}, "parts_of_PBEsol's_change_eV": {"initial_state": 0.31, "final_state": -0.05}}, {"atom": "Ga17", "which": "2.2 Å from the defect's centre", "place": "6.6 Å into the amorphous InGa₃Zn₂O₈ from interface 1", "bonds_angstrom": {"O121": 1.814, "O236": 1.826, "O122": 1.91, "Ga9": 2.443}, "iao_charge": 0.71, "Ga 2p shift, eV": {"HSE06": -0.27, "r²SCAN": -0.24, "PBEsol": -0.19}, "parts_of_PBEsol's_shift_eV": {"initial_state": 0.35, "final_state": -0.54}, "change_eV": {"HSE06": -0.27, "r²SCAN": -0.24, "PBEsol": -0.21}, "parts_of_PBEsol's_change_eV": {"initial_state": 0.33, "final_state": -0.54}}], "near_atoms_angstrom": {"H262": [-0.99, -0.18, 0.11], "O118": [-1.31, -1.01, -0.27], "H261": [0.81, -0.46, -1.59], "O122": [1.44, -1.33, -0.19], "Ga17": [1.89, -0.06, 1.16], "Ga16": [-0.08, -2.41, 0.21], "O234": [0.37, -0.22, -2.43], "Ga6": [-1.55, -0.69, -2.27], "O245": [1.0, 2.6, -0.72], "O240": [-1.74, 1.45, -1.89], "In25": [-1.0, 2.83, -0.51], "Ga9": [0.4, 0.35, 3.05], "Zn56": [-3.04, -1.12, 0.91], "O116": [-3.42, 0.78, 0.58], "Ga40": [2.75, -2.33, -1.19], "Zn54": [1.73, 2.36, -2.44], "O121": [3.06, -1.13, 2.04], "O203": [-1.24, -2.48, -2.73], "O103": [2.87, 0.69, -2.86], "O132": [-0.86, 1.39, 3.86], "Ga35": [1.64, -0.53, -3.82], "O134": [2.34, -2.22, -3.01]}, "PBEsol's initial-state changes of the near atoms' lines, with no hole, eV": {"O118 1s": 2.16, "O122 1s": 0.05, "Ga17 2p": 0.33, "Ga16 2p": 0.64, "O234 1s": 1.3, "Ga6 2p": 0.69, "O245 1s": 0.59, "O240 1s": 0.49, "In25 3d": 0.31, "Ga9 2p": 0.5, "Zn56 2p": 0.2, "O116 1s": -0.56, "Ga40 2p": 0.25, "Zn54 2p": 0.57, "O203 1s": 0.39, "O103 1s": 0.44, "O132 1s": 0.31, "Ga35 2p": 0.61, "O134 1s": 0.39}}], "agreement_of_the_functionals_on_the_changes": {"margin": 0.1, "all methods": {"on_each_atom's_sign": {"agree": 8, "disagree": 0}, "on_each_pair's_order": {"agree": 27, "disagree": 0, "too_close_to_tell": 1}}, "r²SCAN against HSE06": {"on_each_atom's_sign": {"agree": 8, "disagree": 0}, "on_each_pair's_order": {"agree": 27, "disagree": 0, "too_close_to_tell": 1}, "mean_difference": -0.0312, "mean_absolute_difference_as_percent_of_the_mean_size": 5.3, "mean_absolute_difference_in_changes_between_atoms_as_percent_of_their_mean_size": 4.4}, "PBEsol against HSE06": {"on_each_atom's_sign": {"agree": 8, "disagree": 0}, "on_each_pair's_order": {"agree": 27, "disagree": 0, "too_close_to_tell": 1}, "mean_difference": -0.115, "mean_absolute_difference_as_percent_of_the_mean_size": 15.6, "mean_absolute_difference_in_changes_between_atoms_as_percent_of_their_mean_size": 14.6}}, "median minutes for one hole on 32 CPUs, with each functional starting from the last one's orbitals": {"PBEsol": 8.3, "r²SCAN": 7.5, "HSE06": 94.8}, "run_times": ["single points of the ground state in VASP, in PBEsol, then r²SCAN, then HSE06, 3 runs (260 to 261 atoms): 7,815 to 10,833 s each on 32 vCPUs (AMD EPYC).", "single points with a core hole in VASP, in PBEsol, then r²SCAN, then HSE06, 22 runs (260 to 261 atoms): 4,349 to 10,704 s each on 32 vCPUs (AMD EPYC, Intel Xeon)."]}